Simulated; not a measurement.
{"formula": "C13H15Cl4NO4", "space_group": "P2_1", "property": "Bader charges", "method": {"name": "r²SCAN+rVV10, with Bader's analysis of the density", "program": "our DFT code", "known_error": "In our tests on over 100 crystals, our DFT code's and VASP's mean charges of an element differed by 0.01 e in the median, and by about 0.3 e at most, in perchlorates, where our DFT code's match a calculation with all the electrons."}, "notes": ["Sites are numbered by element in the order of the structure's list, and are given only where an element's atoms differ by 0.05 e or more.", "A Bader charge is not an oxidation state: in a salt it's usually smaller, and in an alloy it also counts how the atoms share the space.", "Our own script averages the atoms' charges, and gives any maximum of the density on a bond between two like atoms of a non-metal or metalloid to those atoms.", "The remaining notes are on the crystal's structure and ground state.", "In a crystal of molecules, the gap in r²SCAN+rVV10 was typically 35 to 45% narrower than by G₀W₀ in our tests."], "values": {"mean_charges_e": {"C": 0.37, "H": 0.13, "O": -1.23, "N": -1.18, "Cl": -0.18}, "charges_of_unlike_sites_e": {"C1": 0.12, "C2": 0.18, "C3": 1.82, "C4": 0.04, "C5": 0.17, "C6": 0.05, "C7": 0.34, "C8": 0.13, "C9": -0.05, "C10": -0.04, "C11": -0.05, "C12": 1.7, "C13": 0.41, "H1": 0.5, "H2": 0.51, "H3": 0.51, "H4": 0.02, "H5": 0.03, "H6": 0.02, "H7": 0.05, "H8": 0.03, "H9": 0.05, "H10": 0.06, "H11": 0.05, "H12": 0.03, "H13": 0.08, "H14": 0.01, "H15": 0.06, "O1": -1.28, "O2": -1.26, "O3": -1.14, "O4": -1.22}, "mean_basin_volumes_Å3": {"C": 8.5, "H": 5.7, "O": 16.3, "N": 13.2, "Cl": 29.1}}, "structure": {"cell": {"a": 8.811, "b": 6.351, "c": 14.279, "beta": 93.1}, "sites": [["C", "2a", 0.0026, -0.0169, 0.3001], ["C", "2a", 0.0303, 0.3385, 0.6301], ["C", "2a", 0.072, 0.7778, 0.8131], ["C", "2a", 0.1043, 0.6311, 0.7323], ["C", "2a", 0.1714, 0.3461, 0.5901], ["C", "2a", 0.244, 0.6415, 0.6905], ["C", "2a", 0.254, 0.259, 0.9738], ["C", "2a", 0.277, 0.5, 0.6195], ["C", "2a", 0.2812, 0.4281, 0.0485], ["C", "2a", 0.2847, 0.0405, 0.0138], ["C", "2a", 0.3471, 0.2972, 0.8888], ["C", "2a", 0.363, 0.7897, 0.7304], ["C", "2a", 0.4479, 0.5331, 0.3035], ["H", "2a", 0.0222, 0.2499, 0.9973], ["H", "2a", 0.0661, 0.1524, 0.8898], ["H", "2a", 0.0665, 0.4175, 0.9112], ["H", "2a", 0.2065, 0.0035, 0.0682], ["H", "2a", 0.208, 0.4032, 0.107], ["H", "2a", 0.2592, 0.5845, 0.019], ["H", "2a", 0.2753, 0.9213, 0.9588], ["H", "2a", 0.3085, 0.1931, 0.8315], ["H", "2a", 0.3392, 0.4607, 0.8658], ["H", "2a", 0.3566, 0.4242, 0.2824], ["H", "2a", 0.3989, 0.4205, 0.0762], ["H", "2a", 0.3999, 0.0374, 0.0458], ["H", "2a", 0.4188, 0.624, 0.3642], ["H", "2a", 0.466, 0.2614, 0.9072], ["H", "2a", 0.4717, 0.6358, 0.2451], ["O", "2a", 0.0506, 0.6879, 0.8901], ["O", "2a", 0.0709, 0.9703, 0.7971], ["O", "2a", 0.4179, 0.9155, 0.6663], ["O", "2a", 0.4056, 0.7882, 0.8125], ["N", "2a", 0.0886, 0.2694, 0.9402], ["Cl", "2a", 0.1008, 0.6553, 0.4073], ["Cl", "2a", 0.1817, -0.0178, 0.2566], ["Cl", "2a", 0.2109, 0.1734, 0.5027], ["Cl", "2a", 0.4493, 0.5085, 0.5682]], "relaxed_in": "r²SCAN+rVV10", "starting_structure": "a measured one from the Crystallography Open Database"}, "ground_state": {"method": "r²SCAN+rVV10", "program": "our DFT code", "energy_above_hull_meV_per_atom": 245, "magnetic_order": "none"}, "notes_on_the_results": {"notes": ["The basins leave out 2% of the cell, where the density is under 0.001 electrons per bohr³.", "The remaining notes are on the crystal's structure and ground state.", "Its volume ends 7% smaller than in the measured structure from which it began. The calculation leaves out thermal and zero-point expansion."]}, "run_times": {"this_property": ["Our DFT code, r²SCAN+rVV10 single point with Bader charges (74 atoms, 48 k-points): 59 s on 16 vCPUs (Intel Xeon)."]}}